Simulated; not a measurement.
{"formula": "C12H13N3O4S", "space_group": "P-1", "property": "orbital make-up of the electronic states", "method": {"name": "r²SCAN+rVV10, with Löwdin's projections of the states", "program": "our DFT code", "known_error": "In our tests on 61 crystals, our DFT code and VASP agreed within 0.05 eV on a centre and 1 point on a share nine times in ten, but another choice of orbitals often changes a share by 10 to 60% of itself, and typically moves a centre by 0.1 eV, or by 0.3 for an early metal's d and 0.7 for a metal's p."}, "notes": ["Our DFT code projects the states on free atoms' orbitals, made orthogonal by Löwdin's method, and our own script averages over energy, so counts and shares are approximate.", "A shell's centre is the mean energy of the middle 80% of its filled states, over all its element's atoms, and its marks are the means around their 10% and 90% points. Its count includes its share of the bonds, so a formally empty shell has one too.", "Energies are from the valence-band top, and states are counted down to −12 eV. A shell may have gaps between its marks, so its centre is a mean and needn't be a level. Weight in a distant band can pull a mark far out, and the centre too.", "The shares of the highest filled and the lowest empty state are means over any states that are degenerate with them. Those within 0.3 eV can differ, since a flatter band nearby can outweigh that state.", "The rest of the states lies in shells that aren't named, such as most elements' outer s, or in no orbital, as between the atoms."], "caution": "Some of these results are doubtful; see the notes after them.", "structure": {"cell": {"a": 6.82, "b": 7.114, "c": 14.091, "alpha": 89.14, "beta": 82.6, "gamma": 67.38}, "sites": [["C", "2i", 0.0194, 0.1602, 0.3492], ["C", "2i", 0.0543, 0.6313, 0.1303], ["C", "2i", 0.0777, 0.2572, 0.5324], ["C", "2i", 0.1027, 0.2268, 0.9315], ["C", "2i", 0.1221, 0.7242, 0.4888], ["C", "2i", 0.1541, 0.7748, 0.5788], ["C", "2i", 0.2112, 0.4603, 0.7837], ["C", "2i", 0.2205, 0.1454, 0.3683], ["C", "2i", 0.2492, 0.1894, 0.4605], ["C", "2i", 0.3786, 0.314, 0.8392], ["C", "2i", 0.4151, 0.0734, 0.2954], ["C", "2i", 0.4429, 0.953, 0.8713], ["H", "2i", -0.0024, 0.1175, 0.279], ["H", "2i", 0.0605, 0.7158, 0.1937], ["H", "2i", 0.0576, 0.0992, 0.9515], ["H", "2i", 0.098, 0.2921, 0.6039], ["H", "2i", 0.1044, 0.3064, 0.9971], ["H", "2i", 0.2144, 0.5645, 0.0901], ["H", "2i", 0.205, 0.387, 0.7172], ["H", "2i", 0.2543, 0.5907, 0.7673], ["H", "2i", 0.2458, 0.2238, 0.1873], ["H", "2i", 0.3098, 0.765, 0.5926], ["H", "2i", 0.4069, 0.1708, 0.4754], ["H", "2i", 0.3938, 0.3966, 0.9009], ["H", "2i", 0.4668, 0.7459, 0.2054], ["O", "2i", 0.0041, 0.5352, 0.8396], ["O", "2i", 0.2774, 0.5837, 0.3374], ["O", "2i", 0.4061, 1.0072, 0.6805], ["O", "2i", 0.474, 0.6577, 0.4273], ["N", "2i", 0.3037, 0.6504, 0.4127], ["N", "2i", 0.3158, 0.1498, 0.8768], ["N", "2i", 0.3796, 0.1024, 0.2011], ["S", "2i", 0.4026, 0.7745, 0.9402]], "relaxed_in": "r²SCAN+rVV10", "starting_structure": "a measured one from the Crystallography Open Database"}, "values": {"filled_shells": {"C 2p": {"electrons_per_atom": 2.6, "centre_eV": -5.69, "lower_mark_eV": -9.8, "upper_mark_eV": -2.2}, "H 1s": {"electrons_per_atom": 0.7, "centre_eV": -6.03, "lower_mark_eV": -10.1, "upper_mark_eV": -3.1}, "O 2p": {"electrons_per_atom": 4.4, "centre_eV": -4.16, "lower_mark_eV": -8.8, "upper_mark_eV": -1.6}, "N 2p": {"electrons_per_atom": 2.8, "centre_eV": -6.54, "lower_mark_eV": -10.1, "upper_mark_eV": -1.4}, "S 3p": {"electrons_per_atom": 4.4, "centre_eV": -1.22, "lower_mark_eV": -5.0, "upper_mark_eV": -0.1}}, "shares_within_0.3_eV_of_the_valence_band_top_percent": {"S 3p": 76, "N 2p": 10, "C 2p": 6, "O 2p": 4, "H 1s": 1, "the rest": 2}, "shares_within_0.3_eV_of_the_conduction_band_bottom_percent": {"O 2p": 40, "C 2p": 34, "N 2p": 23, "S 3p": 1, "the rest": 2}, "shares_of_the_highest_filled_state_percent": {"S 3p": 79, "N 2p": 12, "C 2p": 4, "H 1s": 1, "O 2p": 1, "the rest": 2}, "shares_of_the_lowest_empty_state_percent": {"O 2p": 39, "C 2p": 35, "N 2p": 23, "S 3p": 1, "the rest": 2}}, "ground_state": {"method": "r²SCAN+rVV10", "program": "our DFT code", "energy_above_hull_meV_per_atom": 320, "magnetic_order": "none"}, "notes_on_the_results": {"notes": ["What a shell has below the lowest energy that is counted, as in the 2s bands of N, O and F, is left out, so its count can be short. That limit may run through a band here, so the marks and centres of H 1s and N 2p may depend on it.", "The remaining notes are on the crystal's structure and ground state.", "Its volume ends 6% smaller than in the measured structure from which it began. The calculation leaves out thermal and zero-point expansion.", "In our tests on crystals of molecules, so narrow a gap in r²SCAN+rVV10 was typically 25 to 40% narrower than HSE06's, which may itself be too narrow."]}, "run_times": {"this_property": ["Our DFT code, r²SCAN+rVV10 single point with density of states (66 atoms, 48 k-points, 324-point k-mesh for the density of states): 4.2 min on 16 vCPUs (Intel Xeon)."]}}